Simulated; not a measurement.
{"formula": "NaLiCeCl6", "space_group": "P-31c", "property": "effective masses", "method": {"name": "r²SCAN+rVV10 without spin–orbit coupling or phonons, as the bare bands' conductivity masses, averaged over each edge's carriers at 300 K", "program": "The DFT code and BoltzTraP2 26.3.1"}, "notes": ["A carrier's mass is the harmonic mean over directions.", "The distance to the next band is the least at one k-point, among the states within 0.1 eV of the edge.", "Values are capped at 50 mₑ. A heavier mass is only rough, and the interpolation's noise can make it far too light.", "The remaining notes are on the crystal's structure and ground state.", "The gap of a halide in r²SCAN+rVV10 is typically 25 to 35% too narrow, by our tests."], "caution": "Some of these results are doubtful; see the notes after them.", "structure": {"cell": {"a": 6.582, "c": 12.139}, "sites": [["Na", "2b", 0, 0, 0], ["Li", "2c", "1/3", "2/3", 0.25], ["Ce", "2d", "2/3", "1/3", 0.25], ["Cl", "12i", 0.0081, 0.3545, 0.1293]], "relaxed_in": "r²SCAN+rVV10", "starting_structure": "a calculated one from the Alexandria database"}, "values": {"electron_mass_mₑ": "over 50", "electron_density_of_states_mass_mₑ": 48, "effective_density_of_conduction_states_at_300_K_per_cm3": 8.3e+21, "conduction_bottom_at": "Γ", "distance_to_the_next_conduction_band_eV": 0.0, "hole_mass_mₑ": 7.7, "hole_masses_by_direction_mₑ": {"in the ab plane": 16, "along c": 3.8}, "hole_density_of_states_mass_mₑ": 19, "effective_density_of_valence_states_at_300_K_per_cm3": 2.1e+21, "valence_top_at": "M", "distance_to_the_next_valence_band_eV": 0.0}, "ground_state": {"method": "r²SCAN+rVV10", "program": "dft", "energy_above_hull_meV_per_atom": 4, "magnetic_order": "none"}, "notes_on_the_results": {"notes": ["The conduction band comes within 0.02 eV of its bottom at M too.", "Electrons, whose edge lies at Γ: 33000 mₑ in all directions. Their band comes within 0.02 eV of that edge at M, where the gap counts as direct. Their density-of-states mass, with all bands and valleys, is 47.9 mₑ. Two bands meet at the edge, to within 5 meV.", "The gap of these bands, 1.83 eV, is well under HSE06's with spin–orbit coupling, 3.09, so their edges may be other states than the real ones, or have other shapes.", "The conduction band may be cerium's 4f, which r²SCAN misplaces.", "A check of the slopes at some points suggests that the interpolation makes the electrons about 8% too light."], "on_the_method": {"known_error": "We have no test on bands as narrow as its electrons' and holes', whose masses depend strongly on the functional, and whose real carriers often hop as small polarons."}}, "run_times": {"this_property": ["r²SCAN+rVV10 single point with band energies, 5 runs (18 atoms, 32 k-points): from 8 s (bands at 24 k-points) to 39 s (bands at 259 k-points) on 16 vCPUs (Intel Xeon), summing to 2.0 min.", "BoltzTraP2, band interpolation and Boltzmann transport (18 atoms, 28 bands, 397 irreducible k-points): 7 s on 4 vCPUs (AMD EPYC).", "Together these used 32 vCPU-minutes."]}}